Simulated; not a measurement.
{"step": "NH* → H* + N*", "face": "RuAl(110)", "about": "Part of a network of reactions for the thermal atomic layer deposition of RuAl on itself. The slab was cut from the crystal at rev-vdW-DF2's lattice (a = 2.993 Å), and is 6.3 Å thick, with its lowest 50% of atoms held and Al and Ru outermost. In rev-vdW-DF2 its surface energy is 42% above that of the lowest face that was tried, (100), at chemical potentials midway between those of the film's equilibria with its two neighbouring solids. In rev-vdW-DF2's tests of this slab with Cl, CO and an adatom, a finer k-mesh than the energies' moved an energy of adsorption by up to 0.007 eV (0.4%), a wider cell (where the site was the same) by 0.01 eV (0.6%), and more held layers by 0.05 eV (2.7%), where the percentages are of those energies' mean size. The clean slab has no moment in rev-vdW-DF2, but r²SCAN+rVV10 has a magnetic state that is 1 meV an atom lower, which isn't used.", "method": "Plane-wave PAW DFT in our DFT code. rev-vdW-DF2 made the structures and vibrations, from starts that learned potentials proposed, and r²SCAN+rVV10, optB88-vdW and RPBE are single points on those structures. optB88-vdW is close kin to rev-vdW-DF2, so their agreement shows little, and RPBE has no dispersion, so it binds large fragments too weakly. A star marks what is adsorbed. Each fragment is alone in its cell on a clean face, where a film that grows is crowded and rough. Energies are electronic, with no zero-point energy unless they say so. The slab is Al32Ru32, with its lowest 32 atoms held, in a cell of 1.01 nm² by 22.5 Å, with a dipole correction. Its k-mesh is 2×2 shifted for structures and 3×3 for energies, which are extrapolated from a Gaussian smearing of 0.2 eV. Each energy had a search for lower electronic states. rev-vdW-DF2's also tested for a magnet, and the other methods have spin only where it found one. Wavenumbers are with the slab held still, so by the reduced mass the stretch of a bond to one of its atoms is too low, by up to about half where that atom is much the lighter. Reactants and products are each at their lowest found, and apart, from runs that aren't among those timed here. Atoms count as bonded within 1.22 times the sum of their covalent radii plus 0.1 Å, and hollows of different stacking aren't told apart.", "search": "The learned potential PET-MAD began 18 scans and 40 guesses with the bonds half made, and refined the lowest, which it also tried at 24 other places. Another learned potential climbed from 32 copies of the lowest tops. DFT tried 1 of the lowest paths, and a lower one may exist. Moves between sites and conformers are taken to be faster than the step. One calculator jumped between all these structures, which is the likely cause of any warning on its trajectory's energy.", "known_errors": ["Against 15 barriers of small molecules on Ru, Rh, Ir and NiAl, derived from measurements (three are those of functionals that match molecular beams, one of them RPBE), the mean absolute error was 0.41 eV (46% of the mean size) in rev-vdW-DF2, 0.50 (55%) in r²SCAN+rVV10, 0.35 (39%) in optB88-vdW and 0.16 (18%) in RPBE. On average rev-vdW-DF2 put the 7 from the gas 0.56 eV (77%) too low, the 5 splittings on the surface 0.29 eV (31%) too low and the 3 recombinations 0.28 eV (22%) too high. In rev-vdW-DF2, 29 differences between them of over 0.2 eV (0.87 on average) were 58% off, and 86% had the right sign. So rev-vdW-DF2 missed our pass mark (0.2 eV and 25%, with differences under 50% off and 85% right in sign). RPBE met it. Trends between faces are barely tested. No measured case had a halogen, a precursor or a large ligand, or was on Mo or a silicide.", "A random 162 steps were searched again on PET-MAD alone, about three times as hard and from another seed. In rev-vdW-DF2 its top was over 0.1 eV lower (about 14% of a typical barrier) in 24, and that much higher in 11. Only 10 of the lower ones were converged saddles that lead to the products, and those were at most 0.5 eV lower.", "As a test of the program alone, VASP made r²SCAN+rVV10 single points on the same structures for 1099 steps of smaller fragments without spin. Its barriers differed from our DFT code's by a mean 0.004 eV (0.6% of their mean size), and by at most 0.03."], "outcome": "The top is a saddle that was converged on DFT's forces, with a negative curvature along its mode. DFT relaxations from its two sides gave the structures before and after it. Those could stop at 0.05 eV/Å, so either may be a shelf and no true minimum.", "top_above_the_reactants_eV": {"rev-vdW-DF2": 1.23, "r²SCAN+rVV10": 1.31, "optB88-vdW": 1.29, "RPBE": 1.24, "range": "0.08 eV, 6% of their mean size (0.08 eV without RPBE)"}, "reaction_energy_eV": {"rev-vdW-DF2": -0.15, "r²SCAN+rVV10": -0.24, "optB88-vdW": -0.08, "RPBE": -0.17, "range": "0.16 eV, 100% of their mean size (0.16 eV without RPBE)", "signs": "agree"}, "rates": {"about": "By transition-state theory, at kT/h over the highest in free energy of the top and the two sides, with no tunnelling, diffusion or count of equivalent paths. Where two fragments meet, a constant is per site, and is to be multiplied by both coverages. The adsorbate's atoms vibrate harmonically on a rigid slab, with imaginary modes and those under 50 cm⁻¹ raised to that, which understates the entropy of what is loosely bound.", "°C": [200, 300, 400], "forward": {"rev-vdW-DF2_zero_point_change_to_the_top_eV": -0.17, "rev-vdW-DF2_prefactor_over_the_top_at_300_°C_per_s": "1.6e+13", "log10_rate_constant_per_s": {"rev-vdW-DF2": [1.9, 3.9, 5.4], "r²SCAN+rVV10": [1.0, 3.2, 4.7], "optB88-vdW": [1.2, 3.4, 4.9], "RPBE": [1.7, 3.8, 5.2], "range": [0.9, 0.7, 0.7], "range_without_RPBE": [0.9, 0.7, 0.7]}}, "backward": {"rev-vdW-DF2_zero_point_change_to_the_top_eV": -0.05, "rev-vdW-DF2_prefactor_over_the_top_at_300_°C_per_s": "1.3e+13", "log10_rate_constant_per_s": {"rev-vdW-DF2": [-1.2, 1.4, 3.2], "r²SCAN+rVV10": [-3.0, -0.1, 1.9], "optB88-vdW": [-1.1, 1.4, 3.2], "RPBE": [-1.5, 1.1, 2.9], "range": [1.9, 1.5, 1.3], "range_without_RPBE": [1.9, 1.5, 1.3]}}}, "in_rev-vdW-DF2": {"apart": {"NH*": "N to 1 Al and 2 Ru", "H*": "H to 2 Ru", "N*": "N to 1 Al and 2 Ru"}, "along_the_path": {"before": {"eV_against_the_top_on_the_structures_mesh": -1.22, "parting_N1–H2_Å": 1.02, "bonded": "N to 1 Al and 2 Ru"}, "top": {"eV_against_the_top_on_the_structures_mesh": 0.0, "parting_N1–H2_Å": 1.48, "bonded": "N to 1 Al and 2 Ru; H to 1 Ru"}, "after": {"eV_against_the_top_on_the_structures_mesh": -1.25, "parting_N1–H2_Å": 3.06, "bonded": "N to 1 Al and 2 Ru; H to 2 Ru"}}, "at_the_top": {"bonds_to_the_slab_Å": {"N1–Ru(s)": [1.87, 2.0], "N1–Al(s)": [1.97], "H2–Ru(s)": [1.69]}, "bader_charge_e": -1.06, "bader_charges_e": {"N1": -1.13, "H2": 0.07}, "work_function_eV": {"clean": 4.91, "with_it": 4.99}, "d_band_centre_of_the_bonded_atoms_when_clean_eV": -0.83, "largest_move_of_a_slab_atom_Å": 0.21, "wavenumbers_cm-1": "1161i 287 367 449 569 1681", "structure_Å": "N1 0.00 0.00 1.11; H2 0.28 1.34 1.67; Al(s) 1.39 -0.91 0.06; Ru(s) -1.33 -0.75 0.03; Ru(s) 0.33 1.63 0.01"}}, "run_times": ["a search for a fragment's poses with the learned potential PET-MAD (66 atoms): 65 s on 16 vCPUs (AMD EPYC).", "a search for a step's saddles with the learned potential PET-MAD (66 atoms): 561 s on 16 vCPUs (Intel Xeon).", "rev-vdW-DF2 search for a saddle and its ends in our DFT code, with the learned potential PET-MAD choosing the steps (66 atoms): 285 s on 16 vCPUs (Intel Xeon).", "rev-vdW-DF2 relaxation of a slab in our DFT code (64 atoms): 22 s on 16 vCPUs (AMD EPYC).", "rev-vdW-DF2 single point on a slab in our DFT code, with a search for lower electronic states, 3 runs (64 to 66 atoms): 40 to 566 s each on 16 vCPUs (AMD EPYC, Intel Xeon).", "r²SCAN+rVV10 single point on a slab in our DFT code, with a search for lower electronic states, 2 runs (64 to 66 atoms): 60 to 194 s each on 16 vCPUs (AMD EPYC, Intel Xeon).", "optB88-vdW single point on a slab in our DFT code, with a search for lower electronic states, 2 runs (64 to 66 atoms): 44 to 61 s each on 16 vCPUs (Intel Xeon).", "RPBE single point on a slab in our DFT code, with a search for lower electronic states, 2 runs (64 to 66 atoms): 22 to 50 s each on 16 vCPUs (Intel Xeon).", "searches for saddles and their ends with a learned potential, and not DFT (66 atoms): 10 s on one shared H100.", "rev-vdW-DF2 force constants of an adsorbate by finite differences in our DFT code (66 atoms): 101 s on 16 vCPUs (AMD EPYC)."]}